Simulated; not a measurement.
{"material": "amorphous Lu₀.₉Zr₀.₁O₁.₅₅ on GaN", "family": "amorphous insulators on GaN and silicon carbide", "design": {"channel": "GaN", "host": "Lu", "guest": "Zr", "share": 0.1, "nitrogen": 0}, "what": "one periodic stack of partly crystallised Lu₀.₉Zr₀.₁O₁.₅₅ and GaN(0001), with two interfaces", "formula": "Ga120Lu36Zr4H18N120O71", "method": "Quenched from the melt with the learned potential PET-MAD, and partly relaxed in r²SCAN with the channel's inner planes held. The barriers use this stack's line-up, HSE06 edges for the channel, and dielectric-dependent PBE0 edges for the vibrating glass. The channel is two mirrored halves, whose backs are capped with hydrogen and face each other across a gap.", "check_against_measurements": {"summary": "Barriers for holes were compared with 18 photoemission values from three groups, mostly of simple oxides on GaN. A change of insulator within one group's values was 0.63 eV off, against 1.03 eV for predicting no change, but among the metal oxides alone it was hardly better than predicting no change. Barriers for electrons failed the same check (1.6 eV off, no better than no change), and oxynitrides, the interface's own dipole and the other properties are unchecked.", "properties": {"barrier for holes": {"bar": "missed, with an error in a change of 0.63 eV, where 0.5 was allowed and predicting no change gives 1.03", "least_change_taken_as_resolved": "0.65 eV"}}, "failed": {"barrier for electrons": "an error in a change of 1.63 eV, against a bar of 0.50 and 1.60 for predicting no change"}}, "known_limit": "Against 12 measured cases on GaN and SiC, ten of this method's conduction edges were within about 0.8 eV, as often high as low. MgO's was about 3 eV too low, and that of an oxide of Al and Ti 1.5 eV too high. So a change in the barrier for electrons between insulators was no better than predicting none.", "caveats": ["By our own rule, a cell is partly crystallised if its cations' strongest Bragg peak is over half a perfect crystal's. Glassy ones have 0.15 to 0.4 of it, and some lie between.", "The hybrid's gaps of these glasses can miss those of real films by about 2 eV either way. Silica's is 9.9 eV against a measured 8.9 (Afanas'ev and Stesmans, 2000), and MgO's barriers on GaN are 2.3 eV for holes and 0.1 for electrons, against a measured 1.2 and 2.8 (Supardan and colleagues, 2019)."], "quench_ps": 13.8, "partly_crystallised": true, "strongest_bragg_peak_of_the_cations": 0.643, "barriers_ev": {"electrons": 1.451, "holes": 1.183}, "r2scan_gap_at_one_k_point_ev": 2.239, "largest_force_left_ev_angstrom": 0.091, "structure_from_learned_potential": {"lattice_angstrom": [[9.567, 5.524, 0.0], [-9.567, 5.524, 0.0], [0.0, 0.0, 44.849]], "sites_fractional": [["Ga", 0.9967, 0.4955, 0.626], ["Ga", 0.1621, 0.8289, 0.6262], ["Ga", 0.9975, 0.9983, 0.6242], ["Ga", 0.1648, 0.3324, 0.6248], ["Ga", 0.3328, 0.6648, 0.6259], ["Ga", 0.3307, 0.1639, 0.627], ["Ga", 0.4973, 0.4978, 0.6243], ["Ga", 0.666, 0.8314, 0.624], ["Ga", 0.4973, 0.9977, 0.6247], ["Ga", 0.6653, 0.3319, 0.6247], ["Ga", 0.8308, 0.6637, 0.6251], ["Ga", 0.8304, 0.1641, 0.6265], ["N", 0.1651, 0.6632, 0.612], ["N", 0.3297, 0.997, 0.6118], ["N", 0.1663, 0.1663, 0.6114], ["N", 0.3309, 0.4983, 0.6109], ["N", 0.4978, 0.8315, 0.6111], ["N", 0.4962, 0.3294, 0.6114], ["N", 0.6644, 0.6635, 0.6105], ["N", 0.8314, 0.0003, 0.6107], ["N", 0.6643, 0.1642, 0.6113], ["N", 0.8325, 0.4981, 0.611], ["N", 0.9977, 0.8307, 0.6111], ["N", 0.9973, 0.3299, 0.6114], ["Ga", 0.1665, 0.6662, 0.5682], ["Ga", 0.3327, 0.9997, 0.5681], ["Ga", 0.1672, 0.1668, 0.5678], ["Ga", 0.3329, 0.5, 0.5675], ["Ga", 0.4995, 0.833, 0.5676], ["Ga", 0.4992, 0.3323, 0.5678], ["Ga", 0.6667, 0.6662, 0.5673], ["Ga", 0.8333, 0.0007, 0.5675], ["Ga", 0.6668, 0.1663, 0.5677], ["Ga", 0.8335, 0.4999, 0.5676], ["Ga", 0.9999, 0.8329, 0.5677], ["Ga", 0.9994, 0.3328, 0.5679], ["N", 0.0, 0.5, 0.5534], ["N", 0.1667, 0.8333, 0.5534], ["N", 0.0, 0.0, 0.5534], ["N", 0.1667, 0.3333, 0.5534], ["N", 0.3333, 0.6667, 0.5534], ["N", 0.3333, 0.1667, 0.5534], ["N", 0.5, 0.5, 0.5534], ["N", 0.6667, 0.8333, 0.5534], ["N", 0.5, 0.0, 0.5534], ["N", 0.6667, 0.3333, 0.5534], ["N", 0.8333, 0.6667, 0.5534], ["N", 0.8333, 0.1667, 0.5534], ["Ga", 0.0, 0.5, 0.5098], ["Ga", 0.1667, 0.8333, 0.5098], ["Ga", 0.0, 0.0, 0.5098], ["Ga", 0.1667, 0.3333, 0.5098], ["Ga", 0.3333, 0.6667, 0.5098], ["Ga", 0.3333, 0.1667, 0.5098], ["Ga", 0.5, 0.5, 0.5098], ["Ga", 0.6667, 0.8333, 0.5098], ["Ga", 0.5, 0.0, 0.5098], ["Ga", 0.6667, 0.3333, 0.5098], ["Ga", 0.8333, 0.6667, 0.5098], ["Ga", 0.8333, 0.1667, 0.5098], ["N", 0.1667, 0.6667, 0.4955], ["N", 0.3333, 1.0, 0.4955], ["N", 0.1667, 0.1667, 0.4955], ["N", 0.3333, 0.5, 0.4955], ["N", 0.5, 0.8333, 0.4955], ["N", 0.5, 0.3333, 0.4955], ["N", 0.6667, 0.6667, 0.4955], ["N", 0.8333, 1.0, 0.4955], ["N", 0.6667, 0.1667, 0.4955], ["N", 0.8333, 0.5, 0.4955], ["N", 0.0, 0.8333, 0.4955], ["N", 1.0, 0.3333, 0.4955], ["Ga", 0.1667, 0.6667, 0.4519], ["Ga", 0.3333, 1.0, 0.4519], ["Ga", 0.1667, 0.1667, 0.4519], ["Ga", 0.3333, 0.5, 0.4519], ["Ga", 0.5, 0.8333, 0.4519], ["Ga", 0.5, 0.3333, 0.4519], ["Ga", 0.6667, 0.6667, 0.4519], ["Ga", 0.8333, 1.0, 0.4519], ["Ga", 0.6667, 0.1667, 0.4519], ["Ga", 0.8333, 0.5, 0.4519], ["Ga", 0.0, 0.8333, 0.4519], ["Ga", 1.0, 0.3333, 0.4519], ["N", 0.0, 0.5, 0.4376], ["N", 0.1667, 0.8333, 0.4376], ["N", 0.0, 0.0, 0.4376], ["N", 0.1667, 0.3333, 0.4376], ["N", 0.3333, 0.6667, 0.4376], ["N", 0.3333, 0.1667, 0.4376], ["N", 0.5, 0.5, 0.4376], ["N", 0.6667, 0.8333, 0.4376], ["N", 0.5, 0.0, 0.4376], ["N", 0.6667, 0.3333, 0.4376], ["N", 0.8333, 0.6667, 0.4376], ["N", 0.8333, 0.1667, 0.4376], ["Ga", 0.0, 0.5, 0.394], ["Ga", 0.1667, 0.8333, 0.394], ["Ga", 0.0, 0.0, 0.394], ["Ga", 0.1667, 0.3333, 0.394], ["Ga", 0.3333, 0.6667, 0.394], ["Ga", 0.3333, 0.1667, 0.394], ["Ga", 0.5, 0.5, 0.394], ["Ga", 0.6667, 0.8333, 0.394], ["Ga", 0.5, 0.0, 0.394], ["Ga", 0.6667, 0.3333, 0.394], ["Ga", 0.8333, 0.6667, 0.394], ["Ga", 0.8333, 0.1667, 0.394], ["N", 0.1667, 0.6667, 0.3797], ["N", 0.3333, 1.0, 0.3797], ["N", 0.1667, 0.1667, 0.3797], ["N", 0.3333, 0.5, 0.3797], ["N", 0.5, 0.8333, 0.3797], ["N", 0.5, 0.3333, 0.3797], ["N", 0.6667, 0.6667, 0.3797], ["N", 0.8333, 1.0, 0.3797], ["N", 0.6667, 0.1667, 0.3797], ["N", 0.8333, 0.5, 0.3797], ["N", 0.0, 0.8333, 0.3797], ["N", 1.0, 0.3333, 0.3797], ["H", 0.3333, 1.0, 0.357], ["H", 0.1667, 0.1667, 0.357], ["H", 0.3333, 0.5, 0.357], ["H", 0.5, 0.8333, 0.357], ["H", 0.6667, 0.6667, 0.357], ["H", 0.6667, 0.1667, 0.357], ["H", 0.8333, 0.5, 0.357], ["H", 0.0, 0.8333, 0.357], ["H", 1.0, 0.3333, 0.357], ["Ga", 0.0027, 0.5074, 0.9987], ["Ga", 0.1728, 0.8434, 0.0023], ["Ga", 0.999, 0.9995, 0.9996], ["Ga", 0.168, 0.3388, 0.9997], ["Ga", 0.3299, 0.6771, 0.0006], ["Ga", 0.3389, 0.1799, 0.9999], ["Ga", 0.5004, 0.5038, 0.9989], ["Ga", 0.6691, 0.8359, 0.9999], ["Ga", 0.5028, 0.0052, 0.9985], ["Ga", 0.6673, 0.3342, 0.0003], ["Ga", 0.8343, 0.6677, 0.0095], ["Ga", 0.8356, 0.1673, 0.9994], ["N", 0.1629, 0.6717, 0.0156], ["N", 0.3399, 0.0109, 0.0145], ["N", 0.1658, 0.1691, 0.0137], ["N", 0.3351, 0.5078, 0.0136], ["N", 0.5026, 0.8384, 0.0138], ["N", 0.5057, 0.3426, 0.0151], ["N", 0.6669, 0.6686, 0.0149], ["N", 0.8347, 0.0018, 0.0147], ["N", 0.6695, 0.1687, 0.0141], ["N", 0.8351, 0.501, 0.0151], ["N", 0.0013, 0.8361, 0.0155], ["N", 0.0001, 0.3389, 0.0134], ["Ga", 0.1659, 0.6666, 0.0584], ["Ga", 0.3357, 0.0025, 0.0578], ["Ga", 0.1669, 0.1672, 0.0574], ["Ga", 0.3334, 0.5009, 0.0574], ["Ga", 0.5003, 0.8345, 0.0575], ["Ga", 0.5008, 0.3345, 0.058], ["Ga", 0.6641, 0.6666, 0.0589], ["Ga", 0.8336, 0.0005, 0.0578], ["Ga", 0.6669, 0.1661, 0.0575], ["Ga", 0.8338, 0.4976, 0.059], ["Ga", 0.0023, 0.836, 0.0593], ["Ga", 1.0, 0.3338, 0.0573], ["N", 0.0, 0.5, 0.0722], ["N", 0.1667, 0.8333, 0.0722], ["N", 0.0, 0.0, 0.0722], ["N", 0.1667, 0.3333, 0.0722], ["N", 0.3333, 0.6667, 0.0722], ["N", 0.3333, 0.1667, 0.0722], ["N", 0.5, 0.5, 0.0722], ["N", 0.6667, 0.8333, 0.0722], ["N", 0.5, 0.0, 0.0722], ["N", 0.6667, 0.3333, 0.0722], ["N", 0.8333, 0.6667, 0.0722], ["N", 0.8333, 0.1667, 0.0722], ["Ga", 0.0, 0.5, 0.1158], ["Ga", 0.1667, 0.8333, 0.1158], ["Ga", 0.0, 0.0, 0.1158], ["Ga", 0.1667, 0.3333, 0.1158], ["Ga", 0.3333, 0.6667, 0.1158], ["Ga", 0.3333, 0.1667, 0.1158], ["Ga", 0.5, 0.5, 0.1158], ["Ga", 0.6667, 0.8333, 0.1158], ["Ga", 0.5, 0.0, 0.1158], ["Ga", 0.6667, 0.3333, 0.1158], ["Ga", 0.8333, 0.6667, 0.1158], ["Ga", 0.8333, 0.1667, 0.1158], ["N", 0.1667, 0.6667, 0.1301], ["N", 0.3333, 1.0, 0.1301], ["N", 0.1667, 0.1667, 0.1301], ["N", 0.3333, 0.5, 0.1301], ["N", 0.5, 0.8333, 0.1301], ["N", 0.5, 0.3333, 0.1301], ["N", 0.6667, 0.6667, 0.1301], ["N", 0.8333, 1.0, 0.1301], ["N", 0.6667, 0.1667, 0.1301], ["N", 0.8333, 0.5, 0.1301], ["N", 0.0, 0.8333, 0.1301], ["N", 1.0, 0.3333, 0.1301], ["Ga", 0.1667, 0.6667, 0.1737], ["Ga", 0.3333, 1.0, 0.1737], ["Ga", 0.1667, 0.1667, 0.1737], ["Ga", 0.3333, 0.5, 0.1737], ["Ga", 0.5, 0.8333, 0.1737], ["Ga", 0.5, 0.3333, 0.1737], ["Ga", 0.6667, 0.6667, 0.1737], ["Ga", 0.8333, 1.0, 0.1737], ["Ga", 0.6667, 0.1667, 0.1737], ["Ga", 0.8333, 0.5, 0.1737], ["Ga", 0.0, 0.8333, 0.1737], ["Ga", 1.0, 0.3333, 0.1737], ["N", 0.0, 0.5, 0.188], ["N", 0.1667, 0.8333, 0.188], ["N", 0.0, 0.0, 0.188], ["N", 0.1667, 0.3333, 0.188], ["N", 0.3333, 0.6667, 0.188], ["N", 0.3333, 0.1667, 0.188], ["N", 0.5, 0.5, 0.188], ["N", 0.6667, 0.8333, 0.188], ["N", 0.5, 0.0, 0.188], ["N", 0.6667, 0.3333, 0.188], ["N", 0.8333, 0.6667, 0.188], ["N", 0.8333, 0.1667, 0.188], ["Ga", 0.0, 0.5, 0.2316], ["Ga", 0.1667, 0.8333, 0.2316], ["Ga", 0.0, 0.0, 0.2316], ["Ga", 0.1667, 0.3333, 0.2316], ["Ga", 0.3333, 0.6667, 0.2316], ["Ga", 0.3333, 0.1667, 0.2316], ["Ga", 0.5, 0.5, 0.2316], ["Ga", 0.6667, 0.8333, 0.2316], ["Ga", 0.5, 0.0, 0.2316], ["Ga", 0.6667, 0.3333, 0.2316], ["Ga", 0.8333, 0.6667, 0.2316], ["Ga", 0.8333, 0.1667, 0.2316], ["N", 0.1667, 0.6667, 0.2459], ["N", 0.3333, 1.0, 0.2459], ["N", 0.1667, 0.1667, 0.2459], ["N", 0.3333, 0.5, 0.2459], ["N", 0.5, 0.8333, 0.2459], ["N", 0.5, 0.3333, 0.2459], ["N", 0.6667, 0.6667, 0.2459], ["N", 0.8333, 1.0, 0.2459], ["N", 0.6667, 0.1667, 0.2459], ["N", 0.8333, 0.5, 0.2459], ["N", 0.0, 0.8333, 0.2459], ["N", 1.0, 0.3333, 0.2459], ["H", 0.3333, 1.0, 0.2687], ["H", 0.1667, 0.1667, 0.2687], ["H", 0.3333, 0.5, 0.2687], ["H", 0.5, 0.8333, 0.2687], ["H", 0.6667, 0.6667, 0.2687], ["H", 0.6667, 0.1667, 0.2687], ["H", 0.8333, 0.5, 0.2687], ["H", 0.0, 0.8333, 0.2687], ["H", 1.0, 0.3333, 0.2687], ["Lu", 0.3319, 0.5397, 0.9393], ["Lu", 0.3453, 0.8194, 0.7562], ["O", 0.9905, 0.9982, 0.665], ["O", 0.1803, 0.8105, 0.7267], ["Lu", 0.6515, 0.968, 0.9317], ["O", 0.4887, 0.4897, 0.6658], ["O", 0.71, 0.8737, 0.7853], ["O", 0.2599, 0.095, 0.7283], ["Lu", 0.5779, 0.4015, 0.9307], ["Lu", 0.0276, 0.6458, 0.6977], ["Lu", 0.0742, 0.7025, 0.8171], ["O", 0.0985, 0.5516, 0.7918], ["Zr", 0.3676, 0.0283, 0.8156], ["Lu", 0.1271, 0.1899, 0.8099], ["Lu", 0.1723, 0.4522, 0.7622], ["O", 0.3668, 0.6788, 0.8499], ["O", 0.9361, 0.7251, 0.7847], ["O", 0.4464, 0.4654, 0.8485], ["Lu", 0.3136, 0.9771, 0.6942], ["O", 0.7856, 0.189, 0.8415], ["O", 0.8226, 0.6569, 0.6663], ["O", 0.681, 0.8242, 0.9596], ["O", 0.7509, 0.3998, 0.9024], ["O", 0.849, 0.9786, 0.9078], ["Lu", 0.9306, 0.3557, 0.8136], ["O", 0.9928, 0.5276, 0.9573], ["O", 0.1539, 0.1132, 0.8999], ["O", 0.2064, 0.6339, 0.9047], ["O", 0.1567, 0.8172, 0.6674], ["O", 0.2448, 0.8946, 0.9048], ["O", 0.4911, 0.0069, 0.8479], ["O", 0.2011, 0.3368, 0.7217], ["Lu", 0.7995, 0.5347, 0.7635], ["O", 0.3117, 0.1438, 0.6684], ["O", 0.9666, 0.7346, 0.9101], ["O", 0.9778, 0.9878, 0.7239], ["O", 0.8233, 0.1762, 0.6678], ["O", 0.7147, 0.1363, 0.902], ["O", 0.5033, 0.5186, 0.9579], ["Lu", 0.3984, 0.2958, 0.7474], ["O", 0.4617, 0.225, 0.9003], ["Lu", 0.8568, 0.037, 0.7543], ["Lu", 0.5372, 0.838, 0.8156], ["Lu", 0.5087, 0.3887, 0.8132], ["O", 0.0592, 0.4968, 0.7261], ["O", 0.2959, 0.6868, 0.9609], ["O", 0.4959, 0.9946, 0.667], ["Lu", 0.3611, 0.8301, 0.8779], ["O", 0.6645, 0.3992, 0.8433], ["O", 0.3681, 0.2191, 0.9601], ["Zr", 0.1236, 0.71, 0.9335], ["Lu", 0.0826, 0.9056, 0.7541], ["O", 0.4615, 0.203, 0.7844], ["O", 0.3891, 0.6654, 0.7246], ["Lu", 0.6263, 0.1748, 0.7613], ["O", 0.3555, 0.662, 0.6672], ["O", 0.0082, 0.305, 0.9025], ["O", 0.9338, 0.7472, 0.8456], ["Lu", 0.5252, 0.8368, 0.6932], ["Zr", 0.5239, 0.6426, 0.8731], ["Lu", 0.819, 0.5632, 0.8717], ["Lu", 0.5635, 0.6781, 0.7552], ["O", 0.5125, 0.7898, 0.9025], ["O", 0.5008, 0.9813, 0.788], ["O", 0.0827, 0.3036, 0.8423], ["O", 0.1865, 0.872, 0.9619], ["O", 0.4944, 0.4942, 0.7226], ["O", 0.6072, 0.3088, 0.7273], ["Lu", 0.3565, 0.0549, 0.9363], ["O", 0.7774, 0.3523, 0.7838], ["O", 0.2269, 0.886, 0.7862], ["O", 0.8426, 0.1561, 0.9582], ["O", 0.66, 0.3308, 0.6659], ["O", 0.9838, 0.0172, 0.8449], ["Lu", 0.8561, 0.8447, 0.8156], ["O", 0.844, 0.6361, 0.7212], ["O", 0.986, 0.9725, 0.9593], ["O", 0.6613, 0.775, 0.8432], ["Lu", 0.8253, 0.8065, 0.9304], ["O", 0.6215, 0.5383, 0.7788], ["Lu", 0.1472, 0.1449, 0.6935], ["O", 0.1714, 0.3489, 0.9587], ["Lu", 0.1556, 0.4802, 0.8708], ["O", 0.6887, 0.3454, 0.96], ["O", 0.6652, 0.6103, 0.9002], ["O", 0.4113, 0.6938, 0.7821], ["Lu", 0.6566, 0.1724, 0.6924], ["O", 0.3294, 0.4611, 0.8965], ["Lu", 0.9944, 0.3315, 0.6953], ["Lu", 0.8502, 0.3263, 0.9314], ["O", 0.7911, 0.1729, 0.7296], ["O", 0.9919, 0.4837, 0.6672], ["Lu", 0.041, 0.1584, 0.9336], ["O", 0.3033, 0.3499, 0.7829], ["O", 0.6873, 0.8429, 0.7242], ["O", 0.0082, 0.0049, 0.7841], ["O", 0.1683, 0.3385, 0.6673], ["Lu", 0.8336, 0.8347, 0.6912], ["Lu", 0.6402, 0.2187, 0.8686], ["Lu", 0.6523, 0.4828, 0.6925], ["O", 0.9951, 0.5252, 0.8505], ["Lu", 0.8986, 0.1319, 0.8703], ["O", 0.4849, 0.984, 0.7242], ["Lu", 0.3257, 0.277, 0.8766], ["Lu", 0.0857, 0.9154, 0.875], ["O", 0.5073, 0.0123, 0.9569], ["Zr", 0.3472, 0.5021, 0.6932], ["O", 0.0028, 0.2537, 0.7805], ["O", 0.3114, 0.1708, 0.8343], ["O", 0.2191, 0.8732, 0.8452], ["O", 0.6722, 0.8308, 0.6648]]}, "structure_after_r2scan": {"lattice_angstrom": [[9.567, 5.524, 0.0], [-9.567, 5.524, 0.0], [0.0, 0.0, 44.849]], "sites_fractional": [["Ga", 0.9978, 0.4947, 0.6259], ["Ga", 0.1623, 0.8276, 0.6261], ["Ga", 0.9974, 0.9969, 0.6242], ["Ga", 0.165, 0.3309, 0.6246], ["Ga", 0.3334, 0.6632, 0.6257], ["Ga", 0.3305, 0.1621, 0.6268], ["Ga", 0.4977, 0.4968, 0.6243], ["Ga", 0.6664, 0.8309, 0.6239], ["Ga", 0.4977, 0.9964, 0.6247], ["Ga", 0.6656, 0.3308, 0.6246], ["Ga", 0.8308, 0.6622, 0.6251], ["Ga", 0.8313, 0.164, 0.6263], ["N", 0.1659, 0.6623, 0.6119], ["N", 0.3301, 0.9958, 0.6118], ["N", 0.1663, 0.1647, 0.6113], ["N", 0.3313, 0.497, 0.6107], ["N", 0.4982, 0.8305, 0.611], ["N", 0.4965, 0.3283, 0.6114], ["N", 0.6646, 0.6627, 0.6105], ["N", 0.8318, 0.9997, 0.6106], ["N", 0.6646, 0.1632, 0.6112], ["N", 0.833, 0.4969, 0.611], ["N", 0.9978, 0.8294, 0.611], ["N", 0.998, 0.3293, 0.6112], ["Ga", 0.1666, 0.6661, 0.5682], ["Ga", 0.3327, 0.9996, 0.5681], ["Ga", 0.1671, 0.1667, 0.5679], ["Ga", 0.333, 0.4998, 0.5675], ["Ga", 0.4996, 0.833, 0.5676], ["Ga", 0.4992, 0.3323, 0.5679], ["Ga", 0.6667, 0.6662, 0.5674], ["Ga", 0.8333, 0.0007, 0.5676], ["Ga", 0.6667, 0.1662, 0.5678], ["Ga", 0.8336, 0.4999, 0.5677], ["Ga", 0.9999, 0.8327, 0.5677], ["Ga", 0.9995, 0.3328, 0.5679], ["N", 0.0, 0.5, 0.5534], ["N", 0.1667, 0.8333, 0.5534], ["N", 0.0, 0.0, 0.5534], ["N", 0.1667, 0.3333, 0.5534], ["N", 0.3333, 0.6667, 0.5534], ["N", 0.3333, 0.1667, 0.5534], ["N", 0.5, 0.5, 0.5534], ["N", 0.6667, 0.8333, 0.5534], ["N", 0.5, 0.0, 0.5534], ["N", 0.6667, 0.3333, 0.5534], ["N", 0.8333, 0.6667, 0.5534], ["N", 0.8333, 0.1667, 0.5534], ["Ga", 0.0, 0.5, 0.5098], ["Ga", 0.1667, 0.8333, 0.5098], ["Ga", 0.0, 0.0, 0.5098], ["Ga", 0.1667, 0.3333, 0.5098], ["Ga", 0.3333, 0.6667, 0.5098], ["Ga", 0.3333, 0.1667, 0.5098], ["Ga", 0.5, 0.5, 0.5098], ["Ga", 0.6667, 0.8333, 0.5098], ["Ga", 0.5, 0.0, 0.5098], ["Ga", 0.6667, 0.3333, 0.5098], ["Ga", 0.8333, 0.6667, 0.5098], ["Ga", 0.8333, 0.1667, 0.5098], ["N", 0.1667, 0.6667, 0.4955], ["N", 0.3333, 1.0, 0.4955], ["N", 0.1667, 0.1667, 0.4955], ["N", 0.3333, 0.5, 0.4955], ["N", 0.5, 0.8333, 0.4955], ["N", 0.5, 0.3333, 0.4955], ["N", 0.6667, 0.6667, 0.4955], ["N", 0.8333, 1.0, 0.4955], ["N", 0.6667, 0.1667, 0.4955], ["N", 0.8333, 0.5, 0.4955], ["N", 0.0, 0.8333, 0.4955], ["N", 1.0, 0.3333, 0.4955], ["Ga", 0.1667, 0.6667, 0.4519], ["Ga", 0.3333, 1.0, 0.4519], ["Ga", 0.1667, 0.1667, 0.4519], ["Ga", 0.3333, 0.5, 0.4519], ["Ga", 0.5, 0.8333, 0.4519], ["Ga", 0.5, 0.3333, 0.4519], ["Ga", 0.6667, 0.6667, 0.4519], ["Ga", 0.8333, 1.0, 0.4519], ["Ga", 0.6667, 0.1667, 0.4519], ["Ga", 0.8333, 0.5, 0.4519], ["Ga", 0.0, 0.8333, 0.4519], ["Ga", 1.0, 0.3333, 0.4519], ["N", 0.0, 0.5, 0.4376], ["N", 0.1667, 0.8333, 0.4376], ["N", 0.0, 0.0, 0.4376], ["N", 0.1667, 0.3333, 0.4376], ["N", 0.3333, 0.6667, 0.4376], ["N", 0.3333, 0.1667, 0.4376], ["N", 0.5, 0.5, 0.4376], ["N", 0.6667, 0.8333, 0.4376], ["N", 0.5, 0.0, 0.4376], ["N", 0.6667, 0.3333, 0.4376], ["N", 0.8333, 0.6667, 0.4376], ["N", 0.8333, 0.1667, 0.4376], ["Ga", 0.0, 0.5, 0.394], ["Ga", 0.1667, 0.8333, 0.394], ["Ga", 0.0, 0.0, 0.394], ["Ga", 0.1667, 0.3333, 0.394], ["Ga", 0.3333, 0.6667, 0.394], ["Ga", 0.3333, 0.1667, 0.394], ["Ga", 0.5, 0.5, 0.394], ["Ga", 0.6667, 0.8333, 0.394], ["Ga", 0.5, 0.0, 0.394], ["Ga", 0.6667, 0.3333, 0.394], ["Ga", 0.8333, 0.6667, 0.394], ["Ga", 0.8333, 0.1667, 0.394], ["N", 0.1667, 0.6667, 0.3797], ["N", 0.3333, 1.0, 0.3797], ["N", 0.1667, 0.1667, 0.3797], ["N", 0.3333, 0.5, 0.3797], ["N", 0.5, 0.8333, 0.3797], ["N", 0.5, 0.3333, 0.3797], ["N", 0.6667, 0.6667, 0.3797], ["N", 0.8333, 1.0, 0.3797], ["N", 0.6667, 0.1667, 0.3797], ["N", 0.8333, 0.5, 0.3797], ["N", 0.0, 0.8333, 0.3797], ["N", 1.0, 0.3333, 0.3797], ["H", 0.3333, 1.0, 0.357], ["H", 0.1667, 0.1667, 0.357], ["H", 0.3333, 0.5, 0.357], ["H", 0.5, 0.8333, 0.357], ["H", 0.6667, 0.6667, 0.357], ["H", 0.6667, 0.1667, 0.357], ["H", 0.8333, 0.5, 0.357], ["H", 0.0, 0.8333, 0.357], ["H", 1.0, 0.3333, 0.357], ["Ga", 0.0029, 0.5067, 0.9986], ["Ga", 0.1736, 0.8428, 0.002], ["Ga", 0.9988, 0.9977, 0.9994], ["Ga", 0.1685, 0.3379, 0.9994], ["Ga", 0.3301, 0.6758, 0.0001], ["Ga", 0.3385, 0.1782, 0.9996], ["Ga", 0.5012, 0.5024, 0.9988], ["Ga", 0.6695, 0.8343, 0.9999], ["Ga", 0.5038, 0.0041, 0.9987], ["Ga", 0.6676, 0.333, 0.0001], ["Ga", 0.835, 0.667, 0.0095], ["Ga", 0.8361, 0.1658, 0.9993], ["N", 0.1636, 0.6712, 0.0154], ["N", 0.3407, 0.0101, 0.0145], ["N", 0.1658, 0.1682, 0.0136], ["N", 0.3356, 0.5068, 0.0134], ["N", 0.5028, 0.8369, 0.0138], ["N", 0.5057, 0.341, 0.0149], ["N", 0.6672, 0.6673, 0.015], ["N", 0.835, 0.0004, 0.0147], ["N", 0.6705, 0.1681, 0.0141], ["N", 0.8353, 0.4999, 0.015], ["N", 0.0024, 0.8354, 0.0155], ["N", 0.0008, 0.3383, 0.0132], ["Ga", 0.166, 0.6666, 0.0582], ["Ga", 0.3358, 0.0025, 0.0577], ["Ga", 0.1668, 0.1672, 0.0572], ["Ga", 0.3334, 0.5009, 0.0572], ["Ga", 0.5002, 0.8343, 0.0573], ["Ga", 0.5007, 0.3344, 0.0578], ["Ga", 0.664, 0.6665, 0.0588], ["Ga", 0.8336, 0.0005, 0.0577], ["Ga", 0.667, 0.1661, 0.0574], ["Ga", 0.8337, 0.4974, 0.0588], ["Ga", 0.0025, 0.836, 0.0592], ["Ga", 0.0, 0.3338, 0.0571], ["N", 0.0, 0.5, 0.0722], ["N", 0.1667, 0.8333, 0.0722], ["N", 0.0, 0.0, 0.0722], ["N", 0.1667, 0.3333, 0.0722], ["N", 0.3333, 0.6667, 0.0722], ["N", 0.3333, 0.1667, 0.0722], ["N", 0.5, 0.5, 0.0722], ["N", 0.6667, 0.8333, 0.0722], ["N", 0.5, 0.0, 0.0722], ["N", 0.6667, 0.3333, 0.0722], ["N", 0.8333, 0.6667, 0.0722], ["N", 0.8333, 0.1667, 0.0722], ["Ga", 0.0, 0.5, 0.1158], ["Ga", 0.1667, 0.8333, 0.1158], ["Ga", 0.0, 0.0, 0.1158], ["Ga", 0.1667, 0.3333, 0.1158], ["Ga", 0.3333, 0.6667, 0.1158], ["Ga", 0.3333, 0.1667, 0.1158], ["Ga", 0.5, 0.5, 0.1158], ["Ga", 0.6667, 0.8333, 0.1158], ["Ga", 0.5, 0.0, 0.1158], ["Ga", 0.6667, 0.3333, 0.1158], ["Ga", 0.8333, 0.6667, 0.1158], ["Ga", 0.8333, 0.1667, 0.1158], ["N", 0.1667, 0.6667, 0.1301], ["N", 0.3333, 1.0, 0.1301], ["N", 0.1667, 0.1667, 0.1301], ["N", 0.3333, 0.5, 0.1301], ["N", 0.5, 0.8333, 0.1301], ["N", 0.5, 0.3333, 0.1301], ["N", 0.6667, 0.6667, 0.1301], ["N", 0.8333, 1.0, 0.1301], ["N", 0.6667, 0.1667, 0.1301], ["N", 0.8333, 0.5, 0.1301], ["N", 0.0, 0.8333, 0.1301], ["N", 1.0, 0.3333, 0.1301], ["Ga", 0.1667, 0.6667, 0.1737], ["Ga", 0.3333, 1.0, 0.1737], ["Ga", 0.1667, 0.1667, 0.1737], ["Ga", 0.3333, 0.5, 0.1737], ["Ga", 0.5, 0.8333, 0.1737], ["Ga", 0.5, 0.3333, 0.1737], ["Ga", 0.6667, 0.6667, 0.1737], ["Ga", 0.8333, 1.0, 0.1737], ["Ga", 0.6667, 0.1667, 0.1737], ["Ga", 0.8333, 0.5, 0.1737], ["Ga", 0.0, 0.8333, 0.1737], ["Ga", 1.0, 0.3333, 0.1737], ["N", 0.0, 0.5, 0.188], ["N", 0.1667, 0.8333, 0.188], ["N", 0.0, 0.0, 0.188], ["N", 0.1667, 0.3333, 0.188], ["N", 0.3333, 0.6667, 0.188], ["N", 0.3333, 0.1667, 0.188], ["N", 0.5, 0.5, 0.188], ["N", 0.6667, 0.8333, 0.188], ["N", 0.5, 0.0, 0.188], ["N", 0.6667, 0.3333, 0.188], ["N", 0.8333, 0.6667, 0.188], ["N", 0.8333, 0.1667, 0.188], ["Ga", 0.0, 0.5, 0.2316], ["Ga", 0.1667, 0.8333, 0.2316], ["Ga", 0.0, 0.0, 0.2316], ["Ga", 0.1667, 0.3333, 0.2316], ["Ga", 0.3333, 0.6667, 0.2316], ["Ga", 0.3333, 0.1667, 0.2316], ["Ga", 0.5, 0.5, 0.2316], ["Ga", 0.6667, 0.8333, 0.2316], ["Ga", 0.5, 0.0, 0.2316], ["Ga", 0.6667, 0.3333, 0.2316], ["Ga", 0.8333, 0.6667, 0.2316], ["Ga", 0.8333, 0.1667, 0.2316], ["N", 0.1667, 0.6667, 0.2459], ["N", 0.3333, 1.0, 0.2459], ["N", 0.1667, 0.1667, 0.2459], ["N", 0.3333, 0.5, 0.2459], ["N", 0.5, 0.8333, 0.2459], ["N", 0.5, 0.3333, 0.2459], ["N", 0.6667, 0.6667, 0.2459], ["N", 0.8333, 1.0, 0.2459], ["N", 0.6667, 0.1667, 0.2459], ["N", 0.8333, 0.5, 0.2459], ["N", 0.0, 0.8333, 0.2459], ["N", 1.0, 0.3333, 0.2459], ["H", 0.3333, 1.0, 0.2687], ["H", 0.1667, 0.1667, 0.2687], ["H", 0.3333, 0.5, 0.2687], ["H", 0.5, 0.8333, 0.2687], ["H", 0.6667, 0.6667, 0.2687], ["H", 0.6667, 0.1667, 0.2687], ["H", 0.8333, 0.5, 0.2687], ["H", 0.0, 0.8333, 0.2687], ["H", 1.0, 0.3333, 0.2687], ["Lu", 0.3353, 0.537, 0.939], ["Lu", 0.3442, 0.8145, 0.7562], ["O", 0.9895, 0.9942, 0.6648], ["O", 0.1794, 0.8055, 0.7264], ["Lu", 0.6508, 0.9624, 0.9316], ["O", 0.4892, 0.487, 0.6656], ["O", 0.7076, 0.8654, 0.7849], ["O", 0.2584, 0.0904, 0.7279], ["Lu", 0.5796, 0.3993, 0.9299], ["Lu", 0.025, 0.6423, 0.6976], ["Lu", 0.0727, 0.6977, 0.8169], ["O", 0.0934, 0.5459, 0.7912], ["Zr", 0.3661, 0.024, 0.8156], ["Lu", 0.1273, 0.1855, 0.8095], ["Lu", 0.1712, 0.4473, 0.7625], ["O", 0.3696, 0.6756, 0.8495], ["O", 0.9351, 0.7206, 0.7846], ["O", 0.4562, 0.4644, 0.8486], ["Lu", 0.313, 0.9733, 0.6942], ["O", 0.7859, 0.1796, 0.8415], ["O", 0.8213, 0.6529, 0.6662], ["O", 0.6806, 0.8195, 0.9597], ["O", 0.7515, 0.395, 0.9023], ["O", 0.8474, 0.9724, 0.9077], ["Lu", 0.9272, 0.3484, 0.8134], ["O", 0.9917, 0.5267, 0.9572], ["O", 0.1481, 0.1121, 0.8984], ["O", 0.2021, 0.6324, 0.9037], ["O", 0.157, 0.8142, 0.6671], ["O", 0.2462, 0.8944, 0.9046], ["O", 0.4902, 0.0042, 0.8477], ["O", 0.1928, 0.3328, 0.721], ["Lu", 0.8032, 0.5287, 0.7633], ["O", 0.3093, 0.1387, 0.668], ["O", 0.9675, 0.7326, 0.9101], ["O", 0.9767, 0.9821, 0.7236], ["O", 0.8259, 0.1774, 0.6674], ["O", 0.7138, 0.1319, 0.9024], ["O", 0.5047, 0.5146, 0.9578], ["Lu", 0.3988, 0.2895, 0.7475], ["O", 0.4616, 0.2227, 0.8999], ["Lu", 0.8547, 0.0294, 0.754], ["Lu", 0.536, 0.8323, 0.8156], ["Lu", 0.5124, 0.3831, 0.8133], ["O", 0.0503, 0.4922, 0.7264], ["O", 0.2949, 0.6815, 0.9604], ["O", 0.4959, 0.9913, 0.6668], ["Lu", 0.3599, 0.8251, 0.8777], ["O", 0.6695, 0.3914, 0.8425], ["O", 0.3654, 0.2136, 0.9597], ["Zr", 0.1234, 0.708, 0.9335], ["Lu", 0.0806, 0.8997, 0.7539], ["O", 0.4609, 0.197, 0.784], ["O", 0.3858, 0.6577, 0.7244], ["Lu", 0.6236, 0.1672, 0.7609], ["O", 0.3576, 0.6577, 0.6668], ["O", 0.0077, 0.301, 0.9025], ["O", 0.9329, 0.7423, 0.8457], ["Lu", 0.5231, 0.8306, 0.6935], ["Zr", 0.5251, 0.6399, 0.8731], ["Lu", 0.8191, 0.5558, 0.8711], ["Lu", 0.5612, 0.6699, 0.7554], ["O", 0.5097, 0.7844, 0.9029], ["O", 0.4986, 0.9752, 0.788], ["O", 0.0846, 0.2989, 0.8423], ["O", 0.1895, 0.8706, 0.9617], ["O", 0.4899, 0.486, 0.7223], ["O", 0.6063, 0.302, 0.7268], ["Lu", 0.3615, 0.0523, 0.9362], ["O", 0.7751, 0.3431, 0.7834], ["O", 0.2261, 0.8825, 0.786], ["O", 0.8437, 0.1521, 0.9582], ["O", 0.6606, 0.3278, 0.6657], ["O", 0.9863, 0.0127, 0.8443], ["Lu", 0.8556, 0.8405, 0.8157], ["O", 0.8412, 0.6314, 0.7211], ["O", 0.9852, 0.968, 0.9592], ["O", 0.6633, 0.7761, 0.8436], ["Lu", 0.8236, 0.8003, 0.9302], ["O", 0.6218, 0.5292, 0.778], ["Lu", 0.1457, 0.1406, 0.6935], ["O", 0.1733, 0.3467, 0.9585], ["Lu", 0.152, 0.4743, 0.871], ["O", 0.6885, 0.3432, 0.9598], ["O", 0.6656, 0.6061, 0.9003], ["O", 0.4091, 0.6877, 0.7821], ["Lu", 0.6573, 0.1683, 0.6921], ["O", 0.3299, 0.4598, 0.8959], ["Lu", 0.9954, 0.3292, 0.6957], ["Lu", 0.8504, 0.3221, 0.9313], ["O", 0.7893, 0.1643, 0.7293], ["O", 0.9979, 0.4834, 0.6668], ["Lu", 0.0415, 0.155, 0.9337], ["O", 0.3031, 0.3459, 0.7824], ["O", 0.6848, 0.8349, 0.7242], ["O", 0.0058, 0.0001, 0.7837], ["O", 0.1685, 0.3341, 0.6667], ["Lu", 0.8317, 0.8303, 0.691], ["Lu", 0.6407, 0.2108, 0.8684], ["Lu", 0.6504, 0.477, 0.6929], ["O", 0.9924, 0.5181, 0.8498], ["Lu", 0.9025, 0.1261, 0.8701], ["O", 0.4833, 0.9771, 0.724], ["Lu", 0.3252, 0.274, 0.8763], ["Lu", 0.0847, 0.9108, 0.8752], ["O", 0.5095, 0.0088, 0.9573], ["Zr", 0.3454, 0.4967, 0.693], ["O", 0.0031, 0.2495, 0.7805], ["O", 0.3128, 0.1687, 0.8337], ["O", 0.2185, 0.8681, 0.845], ["O", 0.673, 0.832, 0.6645]]}, "definitions": "The barrier for holes is the channel's valence edge less the insulator's, and that for electrons is the insulator's conduction edge less the channel's. By our own rule, the glass's valence edge passes over one filled level for every 20 anions, which in oxides usually puts it 0.2 to 0.7 eV under the highest, and with nitrogen can put it further. Its conduction edge passes over up to as many empty levels that are spread over fewer than ten atoms.", "run_times": ["r²SCAN and HSE06 on the channel's crystal (4 atoms): 11 s on 16 vCPUs (Intel Xeon).", "melt, quench and vibrations of the glass with PET-MAD, 6 runs (102 atoms): 1,187 to 1,775 s each on 4 vCPUs (AMD EPYC, Intel Xeon).", "r²SCAN relaxation of the glass in the DFT code, 6 runs (102 atoms): 189 to 896 s each on 16 vCPUs (AMD EPYC).", "levels of the glass in the DFT code, once with HSE06 and twice with dielectric-dependent PBE0, 6 runs (102 atoms): 499 to 1,055 s each on 16 vCPUs (AMD EPYC, Intel Xeon).", "melt and quench of the insulator on the channel with PET-MAD, 10 runs (279 atoms): 718 to 1,921 s each on 16 vCPUs (AMD EPYC, Intel Xeon).", "r²SCAN relaxation of the stack in the DFT code, 10 runs (369 atoms): 436 to 735 s each on 16 vCPUs (AMD EPYC, Intel Xeon)."]}